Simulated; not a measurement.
{"series": "CH3CCCCH3*, on the clean faces of conductors", "what_changes": "the face", "about": "These values are gathered from the members' own records, and the series may have further members that aren't given here. A pair of members is compared in the methods that have both. The methods disagree on it if two put it in opposite orders, each by more than any stated margin, and it's otherwise too close to tell if one is within that margin. Signs are counted likewise. A percentage is null where the mean size is within the margin. Agreement between methods doesn't show that they're right.", "quantities": [{"quantity": "the energy of 5 CH4(g) → CH3CCCCH3* + 7 H2(g), in eV", "methods_and_checks": ["Plane-wave PAW DFT. rev-vdW-DF2 made the structures and vibrations, from starts that learned potentials proposed, and r²SCAN+rVV10, optB88-vdW and RPBE are single points on those structures. optB88-vdW is close kin to rev-vdW-DF2, so their agreement shows little, and RPBE has no dispersion, so it binds large fragments too weakly. A star marks what is adsorbed. Each fragment is alone in its cell on a clean face, where a film that grows is crowded and rough. Energies are electronic, with no zero-point energy unless they say so. Against 9 binding energies of H, O and small molecules on Ru, Rh and Ir, derived from measurements, the mean absolute error was 0.33 eV (29% of the mean size) in rev-vdW-DF2, 0.49 (43%) in r²SCAN+rVV10, 0.33 (29%) in optB88-vdW and 0.29 (25%) in RPBE. In rev-vdW-DF2, all of them were too strong. RPBE's error is mostly that of NH₃ and two alkanes, which it binds too weakly or not at all. In rev-vdW-DF2, 7 differences between them of over 0.2 eV (0.61 on average) were 25% off, and 100% had the right sign. So rev-vdW-DF2 missed our pass mark (0.2 eV and 25%, with differences under 50% off and 85% right in sign). Trends between faces are barely tested. No measured case had a halogen, a precursor or a large ligand, or was on Mo or a compound."], "members": [{"member": "CoSi₂(110)", "rev-vdW-DF2": 4.87, "r²SCAN+rVV10": 5.41, "optB88-vdW": 4.85, "RPBE": 6.29}, {"member": "Mo(110)", "rev-vdW-DF2": 2.92, "r²SCAN+rVV10": 3.33, "optB88-vdW": 3.04, "RPBE": 4.63}, {"member": "NiAl(110)", "rev-vdW-DF2": 5.32, "r²SCAN+rVV10": 5.81, "optB88-vdW": 5.31, "RPBE": 6.93}, {"member": "RhAl(110)", "rev-vdW-DF2": 5.38, "r²SCAN+rVV10": 5.97, "optB88-vdW": 5.37, "RPBE": 6.97}, {"member": "RuAl(100)", "rev-vdW-DF2": 5.38, "r²SCAN+rVV10": 6.23, "optB88-vdW": 5.21, "RPBE": 6.58}], "agreement": {"margin": 0.05, "all methods but RPBE": {"on_each_member's_sign": {"agree": 5, "disagree": 0}, "on_each_pair's_order": {"agree": 8, "disagree": 2}}, "all methods": {"on_each_member's_sign": {"agree": 5, "disagree": 0}, "on_each_pair's_order": {"agree": 7, "disagree": 2, "too_close_to_tell": 1}}, "r²SCAN+rVV10 against rev-vdW-DF2": {"on_each_member's_sign": {"agree": 5, "disagree": 0}, "on_each_pair's_order": {"agree": 9, "disagree": 0, "too_close_to_tell": 1}, "mean_difference": 0.576, "mean_absolute_difference_as_percent_of_the_mean_size": 12.1, "mean_absolute_difference_in_changes_between_members_as_percent_of_their_mean_size": 18.0}, "optB88-vdW against rev-vdW-DF2": {"on_each_member's_sign": {"agree": 5, "disagree": 0}, "on_each_pair's_order": {"agree": 8, "disagree": 1, "too_close_to_tell": 1}, "mean_difference": -0.018, "mean_absolute_difference_as_percent_of_the_mean_size": 1.4, "mean_absolute_difference_in_changes_between_members_as_percent_of_their_mean_size": 10.9}, "RPBE against rev-vdW-DF2": {"on_each_member's_sign": {"agree": 5, "disagree": 0}, "on_each_pair's_order": {"agree": 7, "disagree": 1, "too_close_to_tell": 2}, "mean_difference": 1.51, "mean_absolute_difference_as_percent_of_the_mean_size": 31.5, "mean_absolute_difference_in_changes_between_members_as_percent_of_their_mean_size": 22.3}}}]}